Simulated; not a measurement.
{"film": "amorphous SrTiO₃", "guest": "Ir", "charge": "+1", "method": "Plane-wave PAW DFT in our DFT code, at Γ, in fixed periodic cells with one added atom of the guest. Many starts were proposed by a learned potential, and r²SCAN found every structure here, with a cutoff of 330 eV, coarse grids and a held total spin. Energies are single points at those structures, with a free spin and the program's search for lower electronic states, in r²SCAN, r²SCAN+rVV10 and PBEsol at 570 eV, and in HSE06 and DD-PBE0 at 510 eV. (The cutoffs are smooth, and the program's warnings quote their upper ends, 10% higher.) Another method may prefer another site, spin or path than r²SCAN's. DD-PBE0 is PBE0 with 1/ε∞ of exact exchange, here 0.26. A full shell with a wide gap was tested for a magnetic state only in r²SCAN. There is no spin–orbit coupling, and no thermal or zero-point term. A cell's highest filled and lowest empty Kohn–Sham levels are given where they lie at the guest, shifted for its images, which can put them outside the gap.", "cells": "The film is modelled by 6 periodic cells, with no surface, which were chosen from 8 for a low energy and a wide gap. First the learned potential PET-MAD-S 1.6 quenched them from the melt at a median rate of about 60 K/ps, with springs to keep hot anions from pairing. r²SCAN, in an earlier build of our DFT code, then aged each by keeping whichever of over 100 local disturbances lowered it, and r²SCAN+rVV10 relaxed it to zero stress. This record uses 2 of them.", "check_against_measurements": "This film and charge haven't been checked. In the method's main check, which it missed, singly charged ions' barriers in SiO₂ and As₂Se₃ were about a quarter too low. Six looser comparisons were from 56% too low to 31% too high, and four disputed or doubtful measurements were missed by factors of 2 to 9.", "known_errors": "Cells' barriers scatter by a median 21% of their mean. A missed chain leaves a barrier too high, and a missed site too low. Searched twice as hard from another seed, 11 barriers under 2.8 eV moved by a mean of 7% (37% at worst). Higher ones are usually too high: 11 moved by a mean of 12% (39% at worst), mostly downwards. The RPA, at r²SCAN's structures, differed from 113 full shells' barriers by a mean of 4%, and VASP's r²SCAN from 14 barriers by 1%. In cells four times as large, 9 barriers at charge +1 moved by a mean of 1.4%, and 3 other saddles weren't found again. Real films have rarer and deeper traps, and other defects, than a few small cells do.", "film_alone": {"atoms_in_a_cell": {"O": 63, "Sr": 21, "Ti": 21}, "density_g_per_cm3": 4.22, "r²SCAN_permittivity_at_Γ_as_a_median_of_three_cells": {"static": 15.32, "optical": 3.8}, "gap_at_Γ_eV": {"r²SCAN": 3.57, "r²SCAN+rVV10": 3.56, "PBEsol": 3.17, "HSE06": 4.8, "DD-PBE0": 5.67}}, "definitions": "A cell's barrier is the highest top on the lowest chain of hops found that takes the guest from its lowest site to a site at least 10 Å away, and counts from the lowest site. The search, in r²SCAN, pulled the guest from the low sites in many directions, ran elastic bands between some of them, converged the saddles that mattered, and relaxed to both sides of each. The other methods were run only at the first site and r²SCAN's one or two highest tops, so they can miss their own highest. It's that atom's own barrier, with no field and no other defect. The charge is the whole cell's, and the barrier has no correction for its images. The film's strain energy is that of its atoms as they stand, with the guest taken away, over the untouched film. Its lasting change compares the last site with the first, each emptied and relaxed. Two of the film's atoms count as bonded up to 0.33 Å over their covalent radii's sum, unless both are Si, Ge, B or P and they share two or more N, O or C neighbours. A bond is listed as broken or made only if their distance also changes by over 0.5 Å, and a metal's contacts with metals, Si or Ge aren't listed.", "this_charge's_mean_energy_over_the_stablest_at_mid-gap_eV": {"r²SCAN": 0.06, "HSE06": 0.14}, "mean_barrier_eV": {"r²SCAN": 3.16, "r²SCAN+rVV10": 3.16, "PBEsol": 3.13, "HSE06": 3.2, "DD-PBE0": 3.2}, "methods_spread_percent_of_r²SCAN's": 2, "methods_agree_on_the_cells'_order": true, "rates": {"about": "log₁₀ of the rate a second of such a move, from each method's mean barrier, with an assumed prefactor of 10¹³ a second, no field, and the film and the charge unchanged. An error of 0.2 eV is 1.5 powers of ten at 400 °C.", "100 °C": {"r²SCAN": -29.7, "r²SCAN+rVV10": -29.7, "PBEsol": -29.3, "HSE06": -30.2, "DD-PBE0": -30.2, "r²SCAN's_slowest_and_fastest_cells": [-33.1, -26.3]}, "400 °C": {"r²SCAN": -10.7, "r²SCAN+rVV10": -10.7, "PBEsol": -10.4, "HSE06": -11.0, "DD-PBE0": -11.0, "r²SCAN's_slowest_and_fastest_cells": [-12.6, -8.8]}}, "by_cell": {"cell 1": {"search": "9 paths that a learned potential proposed, 231 pulls and 22 bands met 233 sites and 56 converged saddles, in 16,332 force calls, of which the last 5,747 gained little or nothing.", "barrier_eV": {"r²SCAN": 3.41, "r²SCAN+rVV10": 3.42, "PBEsol": 3.29, "HSE06": 3.43, "DD-PBE0": 3.43}, "r²SCAN": {"lowest_site": {"film's_bonds_changed": {"broken": {"Sr–O": 2}}, "neighbours_Å": "O 2.06, O 2.08, O 2.08, O 2.13, Ti 2.53, Sr 2.85, Sr 3.18", "guest's_Bader_charge_e": 0.42, "cell's_moment_μB": 0, "highest_filled_level": {"over_the_film's_valence_edge_eV": 1.51, "share_on_the_guest": 0.67}, "film's_strain_energy_eV": 1.56, "atoms_within_3.6_Å_of_the_guest_xyz": "O 1.85 -0.39 0.82; O 0.52 -1.05 -1.72; O -0.20 1.23 1.66; O -1.73 0.85 -0.92; Ti -0.99 -0.11 -2.33; Ti 1.14 -0.01 2.49; Sr 0.13 2.84 -0.11; Sr -1.37 -2.30 1.72; Ti -1.86 0.71 2.68; O 1.76 2.23 -1.77; O -0.48 -0.60 3.33; Sr 2.54 -2.31 -0.53; O 0.90 -3.19 1.20"}, "highest_top": {"distance_from_the_lowest_site_Å": 3.5, "film's_bonds_changed_since_then": {"broken": {"Sr–O": 5}, "made": {"Sr–O": 2, "Ti–O": 1}}, "neighbours_Å": "O 2.00, O 2.03, O 2.04, Sr 2.72, Sr 2.75", "guest's_Bader_charge_e": 0.47, "cell's_moment_μB": 0, "highest_filled_level": {"over_the_film's_valence_edge_eV": 1.68, "share_on_the_guest": 0.62}, "lowest_empty_level": {"over_the_film's_valence_edge_eV": 2.95, "share_on_the_guest": 0.38}, "film's_strain_energy_eV": 3.0, "atoms_within_3.6_Å_of_the_guest_xyz": "O -0.98 -1.56 0.78; O 1.34 1.06 -1.09; O -1.00 1.72 -0.44; Sr -0.81 -1.92 -1.75; Sr 1.17 0.76 2.38; O 1.60 -1.70 1.61; Ti 0.60 2.89 -0.88; O -1.29 1.39 2.54; Ti -2.15 2.09 1.12; Ti 0.38 -3.02 1.17; Ti 2.25 0.07 -2.41; O 1.51 2.92 0.76; O 0.97 -1.05 -3.09; O 0.85 -3.40 -0.49"}, "hops": [{"top_eV": 1.91, "neighbours_at_the_top_Å": "O 2.02, O 2.13, O 2.13, O 2.38, Sr 3.71", "next_site_eV": 0.24, "neighbours_there_Å": "O 2.03, O 2.10, O 2.11, O 2.12, Sr 2.90, Sr 2.94", "guest_moves_Å": 2.6, "film's_largest_move_Å": 1.0, "lesser_sites_passed": 3}, {"top_eV": 3.41, "neighbours_at_the_top_Å": "O 2.00, O 2.03, O 2.04, Sr 2.72, Sr 2.75", "next_site_eV": 1.1, "neighbours_there_Å": "O 2.00, O 2.03, O 2.05, O 2.10, Ti 2.46, Sr 2.86", "guest_moves_Å": 4.3, "film's_largest_move_Å": 0.9, "lesser_sites_passed": 7}, {"top_eV": 2.48, "neighbours_at_the_top_Å": "O 1.90, O 2.02, O 2.10, Ti 2.31, O 2.64", "next_site_eV": 0.65, "neighbours_there_Å": "O 1.88, O 1.98, O 2.08, Ti 2.42", "guest_moves_Å": 2.9, "film's_largest_move_Å": 1.1, "lesser_sites_passed": 10}, {"top_eV": 2.12, "neighbours_at_the_top_Å": "O 1.98, O 2.02, O 2.07, Sr 2.99", "next_site_eV": 0.57, "neighbours_there_Å": "O 1.99, O 2.07, O 2.11, O 2.13, Ti 2.65", "guest_moves_Å": 4.4, "film's_largest_move_Å": 1.2, "lesser_sites_passed": 7}, {"top_eV": 2.16, "neighbours_at_the_top_Å": "O 1.85, O 2.02, Sr 2.99, Sr 3.52", "next_site_eV": 1.08, "neighbours_there_Å": "O 2.00, O 2.06, O 2.10, O 2.18, Sr 2.90, Sr 2.94", "guest_moves_Å": 5.0, "film's_largest_move_Å": 1.6, "lesser_sites_passed": 5}, {"top_eV": 2.69, "top_is": "a site with next to no barrier beside it", "neighbours_at_the_top_Å": "O 1.99, O 2.02, O 2.12, O 2.36, Ti 2.55, Sr 2.85, Sr 3.09", "next_site_eV": 2.69, "neighbours_there_Å": "O 1.99, O 2.02, O 2.12, O 2.36, Ti 2.55, Sr 2.85, Sr 3.09", "guest_moves_Å": 1.4, "film's_largest_move_Å": 1.0}], "film's_bonds_changed_at_the_end": {"broken": {"Sr–O": 2}, "made": {"Sr–O": 3}}, "lasting_change_in_the_film_eV": 0.0}}, "cell 2": {"search": "8 paths that a learned potential proposed, 363 pulls and 14 bands met 175 sites and 52 converged saddles, in 13,672 force calls, of which the last 4,660 gained little or nothing.", "barrier_eV": {"r²SCAN": 2.91, "r²SCAN+rVV10": 2.91, "PBEsol": 2.97, "HSE06": 2.98, "DD-PBE0": 2.98}, "r²SCAN": {"lowest_site": {"film's_bonds_changed": {"broken": {"Sr–O": 3, "Ti–O": 1}, "made": {"Sr–O": 2}}, "neighbours_Å": "O 1.99, O 2.02, O 2.04, O 2.10, Ti 2.41, Ti 2.49", "guest's_Bader_charge_e": 0.58, "cell's_moment_μB": 0, "highest_filled_level": {"over_the_film's_valence_edge_eV": 1.3, "share_on_the_guest": 0.58}, "film's_strain_energy_eV": 1.86, "atoms_within_3.6_Å_of_the_guest_xyz": "O 0.69 -1.21 -1.42; O -1.88 -0.60 -0.44; O -0.42 1.52 1.30; O 1.81 -0.04 1.06; Ti 0.34 -0.42 2.35; Ti -2.18 0.68 0.99; O 0.74 1.70 -2.43; Ti 1.10 -0.07 -2.88; O -1.62 -0.44 2.66; Sr -0.31 3.21 -0.47; O -2.78 1.90 -0.39; O 0.58 -2.21 2.67; Sr -1.90 -2.97 -0.60"}, "highest_top": {"distance_from_the_lowest_site_Å": 4.9, "film's_bonds_changed_since_then": {"broken": {"Sr–O": 4, "Ti–O": 1}, "made": {"Sr–O": 4, "Ti–O": 1}}, "neighbours_Å": "O 1.87, O 1.92, O 2.58, Sr 2.78, Sr 2.81", "guest's_Bader_charge_e": 0.32, "cell's_moment_μB": 0, "highest_filled_level": {"over_the_film's_valence_edge_eV": 0.99, "share_on_the_guest": 0.58}, "lowest_empty_level": {"over_the_film's_valence_edge_eV": 2.35, "share_on_the_guest": 0.53}, "film's_strain_energy_eV": 2.53, "atoms_within_3.6_Å_of_the_guest_xyz": "O 0.67 -0.17 1.74; O -1.52 1.02 -0.59; O -0.29 -0.52 -2.51; Sr -2.03 -1.87 -0.31; Sr 2.50 1.20 0.50; Ti 0.45 -2.15 1.88; Ti -1.50 0.94 -2.58; O -0.20 -3.26 0.68; O -1.62 -1.72 2.42; O 2.67 0.75 -2.05"}, "hops": [{"top_eV": 1.63, "neighbours_at_the_top_Å": "O 1.93, O 1.97, O 2.05", "next_site_eV": 0.61, "neighbours_there_Å": "O 1.98, O 2.03, O 2.05, O 2.14", "guest_moves_Å": 1.0, "film's_largest_move_Å": 1.4, "lesser_sites_passed": 2}, {"top_eV": 1.86, "neighbours_at_the_top_Å": "O 1.85, O 1.99, O 2.08, Sr 2.82", "next_site_eV": 1.19, "neighbours_there_Å": "O 2.03, O 2.04, O 2.06, O 2.12, Sr 2.88", "guest_moves_Å": 1.7, "film's_largest_move_Å": 1.6, "lesser_sites_passed": 2}, {"top_eV": 2.52, "neighbours_at_the_top_Å": "O 1.82, O 1.89, Sr 2.91", "next_site_eV": 1.81, "neighbours_there_Å": "O 2.02, O 2.04, O 2.07, O 2.09, Ti 2.53, Sr 2.95", "guest_moves_Å": 2.8, "film's_largest_move_Å": 1.2, "lesser_sites_passed": 3}, {"top_eV": 2.91, "neighbours_at_the_top_Å": "O 1.87, O 1.92, O 2.58, Sr 2.78, Sr 2.81", "next_site_eV": 0.13, "neighbours_there_Å": "O 2.00, O 2.04, O 2.07, O 2.07, Ti 2.55", "guest_moves_Å": 3.2, "film's_largest_move_Å": 1.0, "lesser_sites_passed": 2}, {"top_eV": 2.37, "neighbours_at_the_top_Å": "O 2.06, O 2.09, O 2.11, O 2.22, O 2.58, Sr 2.98", "next_site_eV": 0.65, "neighbours_there_Å": "O 2.04, O 2.06, O 2.06, O 2.14, Sr 2.91", "guest_moves_Å": 1.4, "film's_largest_move_Å": 0.7}, {"top_eV": 2.46, "neighbours_at_the_top_Å": "O 1.81, O 1.86, Sr 2.96, Sr 3.08, Sr 3.10, Ti 3.14", "next_site_eV": 1.63, "neighbours_there_Å": "O 2.04, O 2.06, O 2.08, O 2.13, Sr 2.79, Sr 2.80", "guest_moves_Å": 3.8, "film's_largest_move_Å": 1.3, "lesser_sites_passed": 9}], "film's_bonds_changed_at_the_end": {"broken": {"Sr–O": 7}, "made": {"Sr–O": 6, "Ti–O": 1}}, "lasting_change_in_the_film_eV": 0.0}}}, "run_times": ["further relaxations at one charge, in r²SCAN at the searches' cutoff, in our DFT code, 2 runs (106 atoms): 80 to 116 s each on one H100.", "a stretch of the search for hops, in r²SCAN at the searches' cutoff, in our DFT code, 4 runs (106 atoms): 519 to 1,188 s each on one H100.", "searches for saddles and their ends with a learned potential, and not DFT, 4 runs (106 atoms): 638 to 677 s each on one shared H100.", "saddles from proposed paths, in r²SCAN at the searches' cutoff, in our DFT code, 2 runs (106 atoms): 193 to 313 s each on one H100.", "bands that could complete a lower chain, in r²SCAN at the searches' cutoff, in our DFT code (106 atoms): 65 s on one H100.", "single points in r²SCAN, with the search for lower states, in our DFT code, 6 runs (105 to 106 atoms): 206 to 1,284 s each on 8 vCPUs (AMD EPYC 9755, Intel Xeon 6975P-C).", "single points in r²SCAN, then r²SCAN+rVV10, then PBEsol, with the search for lower states, in our DFT code, 4 runs (106 atoms): 229 to 728 s each on 8 vCPUs (AMD EPYC 9755, Intel Xeon 6975P-C).", "single points in HSE06, then DD-PBE0, with the search for lower states, in our DFT code, 4 runs (106 atoms): 37 to 77 s each on one H100.", "relaxations of the film with the guest taken out, in r²SCAN at the searches' cutoff, in our DFT code, 2 runs (105 atoms): 279 to 286 s each on 4 vCPUs (AMD EPYC, AMD EPYC 9755)."]}